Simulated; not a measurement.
{"material": "amorphous Si₀.₇La₀.₃O₁.₈₅ on 4H-SiC", "family": "amorphous insulators on GaN and silicon carbide", "design": {"channel": "4H-SiC", "host": "Si", "guest": "La", "share": 0.3, "nitrogen": 0}, "what": "one cell of amorphous Si₀.₇La₀.₃O₁.₈₅", "formula": "La12O74Si28", "method": "Quenched from the melt with the learned potential PET-MAD, which also gave the vibrations, and relaxed with its cell in r²SCAN (our DFT code). The gap with vibrations is from one snapshot, so its difference from the gap at rest is noisy. A gap is at Γ. It passes over one filled level for every 20 anions, and up to as many empty ones that are spread over fewer than ten atoms. The optical permittivity is from r²SCAN in VASP.", "check_against_measurements": {"summary": "Barriers for holes were compared with 18 photoemission values from three groups, mostly of simple oxides on GaN. A change of insulator within one group's values was 0.63 eV off, against 1.03 eV for predicting no change, but among the metal oxides alone it was hardly better than predicting no change. Barriers for electrons failed the same check (1.6 eV off, no better than no change), and oxynitrides, the interface's own dipole and the other properties are unchecked.", "properties": {"barrier for holes": {"bar": "missed, with an error in a change of 0.63 eV, where 0.5 was allowed and predicting no change gives 1.03", "least_change_taken_as_resolved": "0.65 eV"}}, "failed": {"barrier for electrons": "an error in a change of 1.63 eV, against a bar of 0.50 and 1.60 for predicting no change"}}, "known_limit": "Against 12 measured cases on GaN and SiC, ten of this method's conduction edges were within about 0.8 eV, as often high as low. MgO's was about 3 eV too low, and that of an oxide of Al and Ti 1.5 eV too high. So a change in the barrier for electrons between insulators was no better than predicting none.", "caveats": ["By our own rule, a cell is partly crystallised if its cations' strongest Bragg peak is over half a perfect crystal's. Glassy ones have 0.15 to 0.4 of it, and some lie between.", "The hybrid's gaps of these glasses can miss those of real films by about 2 eV either way. Silica's is 9.9 eV against a measured 8.9 (Afanas'ev and Stesmans, 2000), and MgO's barriers on GaN are 2.3 eV for holes and 0.1 for electrons, against a measured 1.2 and 2.8 (Supardan and colleagues, 2019)."], "quench_ps": 13.8, "partly_crystallised": false, "density_g_cm3": 3.335, "optical_permittivity_zz": 2.543, "gap_ev": {"r2scan": 4.943, "hse06": 5.852, "dielectric_dependent_pbe0": 7.962, "dielectric_dependent_pbe0_with_vibrations": 7.43}, "cations": {"La": {"anions_around": 6.167, "median_bond_angstrom": 2.465}, "Si": {"anions_around": 4.0, "median_bond_angstrom": 1.621}}, "largest_force_left_ev_angstrom": 0.232, "structure_from_learned_potential": {"lattice_angstrom": [[12.124, 0.0, 0.0], [0.0, 12.124, 0.0], [0.0, 0.0, 12.124]], "sites_fractional": [["O", 0.9884, 0.6089, 0.3446], ["O", 0.3189, 0.153, 0.4867], ["O", 0.9568, 0.4207, 0.4428], ["Si", 0.8311, 0.7346, 0.0739], ["La", 0.1245, 0.6252, 0.5301], ["O", 0.4419, 0.6866, 0.6905], ["O", 0.931, 0.7116, 0.1568], ["Si", 0.1179, 0.9207, 0.3329], ["Si", 0.4523, 0.2686, 0.1957], ["O", 0.2057, 0.3702, 0.0042], ["La", 0.8888, 0.5669, 0.729], ["O", 0.9565, 0.4923, 0.1651], ["O", 0.8714, 0.9749, 0.8245], ["La", 0.6802, 0.1407, 0.3536], ["Si", 0.1263, 0.1384, 0.238], ["La", 0.4143, 0.5026, 0.3696], ["Si", 0.0462, 0.3218, 0.736], ["O", 0.2617, 0.6202, 0.3519], ["Si", 0.5734, 0.2244, 0.596], ["O", 0.5904, 0.7575, 0.8228], ["O", 0.9851, 0.9207, 0.33], ["O", 0.5603, 0.8338, 0.4146], ["Si", 0.6021, 0.6723, 0.1202], ["Si", 0.1344, 0.4509, 0.9235], ["O", 0.7971, 0.4238, 0.0359], ["O", 0.3694, 0.9476, 0.5668], ["O", 0.1582, 0.2048, 0.3524], ["La", 0.4841, 0.9216, 0.7117], ["O", 0.514, 0.5846, 0.5099], ["Si", 0.8982, 0.5396, 0.4268], ["O", 0.5047, 0.1036, 0.5911], ["O", 0.9361, 0.2844, 0.1075], ["O", 0.5852, 0.2011, 0.9439], ["O", 0.2569, 0.1606, 0.9437], ["O", 0.5159, 0.7637, 0.065], ["Si", 0.9261, 0.4096, 0.0658], ["Si", 0.2868, 0.2361, 0.3856], ["O", 0.4318, 0.0977, 0.8208], ["O", 0.379, 0.807, 0.844], ["O", 0.3634, 0.2109, 0.2815], ["O", 0.7123, 0.6491, 0.6645], ["O", 0.9643, 0.9059, 0.5488], ["O", 0.367, 0.3007, 0.8179], ["Si", 0.9977, 0.6094, 0.2114], ["O", 0.9938, 0.1407, 0.2467], ["O", 0.6267, 0.5593, 0.0545], ["O", 0.0443, 0.199, 0.7953], ["O", 0.9774, 0.1261, 0.6115], ["O", 0.934, 0.3816, 0.7082], ["O", 0.287, 0.3599, 0.4295], ["Si", 0.3197, 0.1765, 0.8275], ["Si", 0.098, 0.1355, 0.6854], ["O", 0.1478, 0.7963, 0.6117], ["O", 0.6335, 0.0433, 0.7941], ["Si", 0.8915, 0.8558, 0.8754], ["O", 0.6246, 0.9785, 0.2504], ["O", 0.1529, 0.9535, 0.4577], ["O", 0.0031, 0.4344, 0.9594], ["O", 0.6994, 0.4975, 0.8576], ["La", 0.8068, 0.0339, 0.6614], ["Si", 0.4623, 0.7042, 0.8268], ["O", 0.7169, 0.734, 0.1457], ["La", 0.6424, 0.0614, 0.0697], ["O", 0.013, 0.8051, 0.8742], ["O", 0.1244, 0.0013, 0.6736], ["O", 0.6755, 0.8646, 0.6559], ["O", 0.8215, 0.6318, 0.9866], ["O", 0.5586, 0.1884, 0.1868], ["O", 0.1767, 0.201, 0.1348], ["O", 0.1667, 0.0124, 0.2477], ["O", 0.8392, 0.8479, 0.004], ["O", 0.5775, 0.2479, 0.7315], ["Si", 0.8936, 0.9217, 0.4294], ["Si", 0.8835, 0.2033, 0.1989], ["Si", 0.2551, 0.2529, 0.0405], ["Si", 0.2175, 0.6899, 0.2492], ["O", 0.1398, 0.3965, 0.7985], ["O", 0.6945, 0.1929, 0.5498], ["La", 0.5145, 0.421, 0.8738], ["Si", 0.4378, 0.5733, 0.6186], ["O", 0.4978, 0.3096, 0.5311], ["La", 0.3181, 0.3452, 0.6299], ["O", 0.4764, 0.0348, 0.3892], ["La", 0.9668, 0.2409, 0.4596], ["O", 0.0753, 0.6074, 0.7067], ["O", 0.3816, 0.2727, 0.0795], ["O", 0.83, 0.2557, 0.3093], ["La", 0.1716, 0.7289, 0.8173], ["Si", 0.4362, 0.7606, 0.1754], ["O", 0.4343, 0.8751, 0.2408], ["Si", 0.7364, 0.5276, 0.9788], ["O", 0.2418, 0.1548, 0.7221], ["O", 0.1659, 0.8031, 0.2975], ["O", 0.5193, 0.6606, 0.2299], ["O", 0.8135, 0.7676, 0.803], ["O", 0.9203, 0.6061, 0.5425], ["O", 0.449, 0.5945, 0.8955], ["O", 0.1253, 0.6252, 0.1789], ["Si", 0.0989, 0.9138, 0.5759], ["O", 0.3123, 0.5425, 0.5741], ["O", 0.8095, 0.8246, 0.4176], ["O", 0.8343, 0.0428, 0.4414], ["Si", 0.4099, 0.0547, 0.5053], ["Si", 0.562, 0.1497, 0.8249], ["La", 0.6841, 0.6991, 0.4723], ["O", 0.1729, 0.5746, 0.9239], ["O", 0.7751, 0.5523, 0.3847], ["O", 0.792, 0.1196, 0.1522], ["Si", 0.6965, 0.7589, 0.736], ["O", 0.1135, 0.2759, 0.6207], ["O", 0.4801, 0.3899, 0.237], ["O", 0.4651, 0.4694, 0.6981], ["O", 0.3141, 0.7157, 0.1589], ["Si", 0.5286, 0.9236, 0.3271]]}, "structure_after_r2scan": {"lattice_angstrom": [[11.522, 0.234, -0.216], [0.234, 12.711, 0.356], [-0.216, 0.356, 12.384]], "sites_fractional": [["O", 0.9725, 0.6073, 0.3598], ["O", 0.3257, 0.1705, 0.4763], ["O", 0.8946, 0.4162, 0.3866], ["Si", 0.8079, 0.7304, 0.0707], ["La", 0.1031, 0.6282, 0.5433], ["O", 0.4466, 0.685, 0.6659], ["O", 0.887, 0.713, 0.1796], ["Si", 0.1198, 0.9134, 0.3777], ["Si", 0.4606, 0.301, 0.1914], ["O", 0.1917, 0.3133, 0.0321], ["La", 0.8706, 0.5342, 0.7291], ["O", 0.9484, 0.5106, 0.1796], ["O", 0.908, 0.934, 0.8199], ["La", 0.7063, 0.1226, 0.3555], ["Si", 0.1547, 0.1065, 0.2338], ["La", 0.416, 0.4898, 0.3584], ["Si", 0.0367, 0.3039, 0.7375], ["O", 0.261, 0.6136, 0.358], ["Si", 0.5895, 0.2572, 0.5442], ["O", 0.5951, 0.7463, 0.814], ["O", 0.9808, 0.9367, 0.376], ["O", 0.5849, 0.8698, 0.3762], ["Si", 0.5647, 0.6761, 0.1027], ["Si", 0.1271, 0.4071, 0.9518], ["O", 0.7818, 0.4283, 0.0642], ["O", 0.4188, 0.9914, 0.5748], ["O", 0.1667, 0.1989, 0.3195], ["La", 0.5007, 0.9406, 0.7329], ["O", 0.4986, 0.5874, 0.4958], ["Si", 0.8699, 0.5345, 0.4186], ["O", 0.5505, 0.1406, 0.499], ["O", 0.9434, 0.3063, 0.166], ["O", 0.5985, 0.2466, 0.8943], ["O", 0.2844, 0.1498, 0.9339], ["O", 0.4565, 0.7527, 0.0484], ["Si", 0.9187, 0.4178, 0.103], ["Si", 0.28, 0.2507, 0.3731], ["O", 0.454, 0.1186, 0.8031], ["O", 0.3802, 0.816, 0.8057], ["O", 0.38, 0.2538, 0.2857], ["O", 0.7151, 0.6619, 0.6559], ["O", 0.9724, 0.8999, 0.5886], ["O", 0.3549, 0.3072, 0.8032], ["Si", 0.9757, 0.6202, 0.2287], ["O", 0.0241, 0.1129, 0.1846], ["O", 0.5988, 0.5661, 0.0508], ["O", 0.0412, 0.1737, 0.7686], ["O", 0.0446, 0.125, 0.5728], ["O", 0.9058, 0.3459, 0.7054], ["O", 0.2583, 0.3651, 0.4178], ["Si", 0.3293, 0.1844, 0.8159], ["Si", 0.1193, 0.107, 0.6839], ["O", 0.1545, 0.7741, 0.6505], ["O", 0.6647, 0.0765, 0.7803], ["Si", 0.9137, 0.8194, 0.88], ["O", 0.6022, 0.0236, 0.2196], ["O", 0.1725, 0.926, 0.499], ["O", 0.9975, 0.4297, 0.9978], ["O", 0.6885, 0.4982, 0.8737], ["La", 0.8307, 0.0253, 0.6821], ["Si", 0.4589, 0.7104, 0.7949], ["O", 0.676, 0.7481, 0.1088], ["La", 0.6297, 0.1413, 0.0693], ["O", 0.038, 0.7619, 0.9016], ["O", 0.1413, 0.9788, 0.7053], ["O", 0.6903, 0.8748, 0.6796], ["O", 0.8097, 0.6243, 0.0019], ["O", 0.5894, 0.2469, 0.2074], ["O", 0.2442, 0.126, 0.1378], ["O", 0.1822, 0.9911, 0.2925], ["O", 0.8443, 0.828, 0.994], ["O", 0.5709, 0.2515, 0.6764], ["Si", 0.8925, 0.9031, 0.4719], ["Si", 0.915, 0.1897, 0.2123], ["Si", 0.2784, 0.2117, 0.0451], ["Si", 0.1989, 0.7007, 0.2767], ["O", 0.0978, 0.3585, 0.8366], ["O", 0.7245, 0.2489, 0.5139], ["La", 0.4874, 0.4387, 0.8702], ["Si", 0.4312, 0.5743, 0.6073], ["O", 0.4988, 0.3463, 0.493], ["La", 0.3137, 0.3521, 0.6104], ["O", 0.438, 0.0336, 0.3585], ["La", 0.9359, 0.2839, 0.5023], ["O", 0.0562, 0.5874, 0.7182], ["O", 0.4115, 0.2497, 0.0755], ["O", 0.8918, 0.1879, 0.3406], ["La", 0.1849, 0.6712, 0.836], ["Si", 0.4118, 0.7764, 0.1701], ["O", 0.4353, 0.8921, 0.206], ["Si", 0.7212, 0.5285, 0.9936], ["O", 0.2514, 0.1525, 0.7112], ["O", 0.1415, 0.7906, 0.3502], ["O", 0.5021, 0.676, 0.2236], ["O", 0.832, 0.7409, 0.8067], ["O", 0.9124, 0.5449, 0.5456], ["O", 0.416, 0.6113, 0.865], ["O", 0.1034, 0.6525, 0.1978], ["Si", 0.1148, 0.8932, 0.6144], ["O", 0.2942, 0.5445, 0.5816], ["O", 0.8414, 0.791, 0.4617], ["O", 0.8011, 0.0019, 0.487], ["Si", 0.4289, 0.0772, 0.4785], ["Si", 0.5815, 0.1793, 0.7896], ["La", 0.661, 0.7176, 0.4668], ["O", 0.2032, 0.5073, 0.9354], ["O", 0.7435, 0.5822, 0.3841], ["O", 0.7984, 0.1453, 0.1584], ["Si", 0.7099, 0.7566, 0.736], ["O", 0.1114, 0.3295, 0.6295], ["O", 0.4519, 0.4256, 0.1891], ["O", 0.4713, 0.4735, 0.6894], ["O", 0.2799, 0.7556, 0.188], ["Si", 0.518, 0.9502, 0.2919]]}, "run_times": ["r²SCAN and HSE06 on the channel's crystal in our DFT code (8 atoms): 8 s on 16 vCPUs (Intel Xeon).", "melt, quench and vibrations of the glass with PET-MAD, 6 runs (114 atoms): 1,766 to 1,977 s each on 4 vCPUs (AMD EPYC).", "r²SCAN relaxation of the glass in our DFT code, 6 runs (114 atoms): 134 to 541 s each on 16 vCPUs (AMD EPYC, Intel Xeon).", "levels of the glass in our DFT code, once with HSE06 and twice with dielectric-dependent PBE0, 6 runs (114 atoms): 305 to 503 s each on 16 vCPUs (AMD EPYC, Intel Xeon).", "melt and quench of the insulator on the channel with PET-MAD, 10 runs (277 atoms): 1,100 to 1,581 s each on 16 vCPUs (AMD EPYC).", "r²SCAN relaxation of the stack in our DFT code, 10 runs (373 atoms): 198 to 495 s each on 16 vCPUs (AMD EPYC, Intel Xeon)."]}